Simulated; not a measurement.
{"property": "adsorption energy", "adsorbate": "AlCl3", "adsorbate_name": "aluminium trichloride", "adsorbate_formula": "AlCl3", "surface": "TiN(111), with a full layer of F in the places of the next N", "series": ["Adsorption of the methylaluminium chlorides on TiN(111), with a full layer of F in the places of the next N, changing the number of Cl", "Adsorption of compounds of Al on TiN(111), with a full layer of F in the places of the next N, changing the ligands", "Adsorption of AlCl3 on TiN(111), changing how the surface is ended"], "definition": "The energy of the slab with one adsorbate, less those of the relaxed clean slab and the free adsorbate, so that a negative one means binding. It has no zero-point, thermal or spin–orbit term.", "method": "Plane-wave PAW DFT, with a dipole correction and Gaussian smearing of 0.2 eV, extrapolated to none. r²SCAN+rVV10 relaxed the slabs at a cutoff of 570 eV with a shifted 2×2 mesh, and their energies are single points with a shifted 3×3 mesh. rev-vdW-DF2 and vdW-DF2 each relaxed the lowest structure and its references again, with no search of its own (so a looser form may be lower in it) and with the slab scaled to its own lattice, at 510 eV (570 for vdW-DF2). The free adsorbate is in a box, at Γ with 0.01 eV of smearing. The DFT code's cutoffs are the middle of a smooth edge, and its single points have its search for lower electronic states. The slab's runs have no spin.", "slab": "The slab was cut from the bulk crystal, with 7 atomic layers, of which 4 are Ti. The lowest 3 are held at the bulk's places. A held layer of O covers its back. Its cell has 48 Ti, 36 N, 12 F and 12 O, and one adsorbate on one side, which is 1.08 per nm².", "search": "The learned potential PET-MAD with D3 and another learned potential proposed poses from 208 starts and 48 further moves. DFT took a few steps in 10 trials, and went on to relax 5. The search was for the whole molecule, and didn't look for its reactions, whose products may lie much lower. Starts were put in contact, so a barrier may lie between the gas and a structure here.", "known_errors": "This sort of face wasn't checked against measurements. On others r²SCAN+rVV10 mostly bound small adsorbates too strongly, with mean errors of 23% for atoms, radicals and CO on bare metals, 31% for other molecules there and 41% on bare conducting compounds. Against the RPA on its own structures, on Cu, Ru, Mo and TiN, r²SCAN+rVV10 bound molecules more strongly by 0.42 eV on average (44%, in 38 cases), and atoms and radicals by 0.45 eV (12%, in 17). rev-vdW-DF2 did so by 21% and 13%. In 70 random cases, two searches that were at least as thorough as this one differed by over 0.05 eV in five (by up to 1.2 eV, or about 50%), and in a sixth only one of them found a minimum with the molecule whole. So a lower structure is missed in a few per cent or more. In 25 cases, 1.3 to 2 times the area moved the energy by 0.02 eV on average (1%), and 0.19 at most. On ten metallic faces two more held layers moved CO's and O's energies by 0.06 eV on average (2%), and by 0.13 at most.", "notes": ["The full, ordered layer is an idealised ending.", "The energies count from a single molecule, but its vapour can be largely dimers or larger clusters, from which it would bind less strongly."], "adsorption_energy_eV": {"r²SCAN+rVV10": -0.79, "rev-vdW-DF2": -0.57, "vdW-DF2": -0.62}, "agreement": "The 3 functionals agree on the sign. They span 0.22 eV, or 28% of r²SCAN+rVV10's value.", "the_same_from_half_of_Al2Cl6_eV": {"r²SCAN+rVV10": -0.07, "rev-vdW-DF2": 0.06, "vdW-DF2": -0.13}, "lower_product_from_another_start": {"about": "So in r²SCAN+rVV10 the whole adsorbate is at best metastable. The barrier to this wasn't calculated and may be high, and other products may lie lower.", "binding": "It has become AlCl3F (with F from the slab, bonded to the surface's Ti). Within the slab 3 Ti–F bonds opened.", "energy_from_the_same_zero_eV": {"r²SCAN+rVV10": -0.9, "rev-vdW-DF2": null, "vdW-DF2": null}, "why_null": {"rev-vdW-DF2": "It didn't keep this form in that functional. It is split into AlCl2F (with F from the slab, with no bond to the surface) and Cl (bonded to the surface's Ti). Within the adsorbate 1 Al–Cl bond opened. Within the slab 3 Ti–F bonds opened.", "vdW-DF2": "It didn't keep this form in that functional. It is split into AlCl2F (with F from the slab, with no bond to the surface) and Cl (bonded to the surface's Ti). Within the adsorbate 1 Al–Cl bond opened. Within the slab 3 Ti–F bonds opened."}}, "log10_of_the_desorption_rate_per_s": {"about": "Only an estimate, which takes the binding energy for the barrier. Its prefactor of 1e16 per second is assumed, and could be off by two or three powers of ten. Each 0.1 eV of error in the energy is about another, and r²SCAN+rVV10 mostly binds too strongly, so the true rate is probably higher, and may lie outside the range. A reaction may come first.", "150 °C": {"r²SCAN+rVV10": 7, "range_over_the_functionals": [7, 9]}, "300 °C": {"r²SCAN+rVV10": 9, "range_over_the_functionals": [9, 11]}}, "in_r²SCAN+rVV10": {"geometry": {"about": "A bond here is a distance within 0.4 Å of the sum of two covalent radii, or 0.3 Å with H.", "binding": "Its Al is bonded to 1 F of the surface.", "bonds_to_the_surface": {"adsorbate Al (which had bonds to 3 Cl) to surface F (which had bonds to 3 Ti)": {"ang": [1.94], "bond_index_ICOBI": [0.29]}}, "height_of_its_lowest_Al_over_the_outermost_F_ang": 2.29, "its_most_changed_bonds_free_and_adsorbed_ang": {"Al–Cl": [[2.066, 2.096], [2.066, 2.095], [2.066, 2.094]]}, "angles_free_and_adsorbed_deg": {"at its bonded Al": [[120.0, 120.0, 120.0], [116.7, 116.7, 116.8]]}, "largest_move_in_the_slab_but_for_H_ang": {"F": 0.3}, "shortest_distance_to_its_periodic_images_ang": 7.47}, "parts_of_the_energy_eV": {"straining_the_slab": 0.3, "straining_the_adsorbate": 0.25, "joining_the_two_in_those_shapes": -1.34}, "rVV10's_term_within_the_whole_eV": -0.36, "bader_charges_e": {"net_on_the_adsorbate's_atoms": 0.05, "at_its_closest_bonds_before_and_after": {"adsorbate Al (which had bonds to 3 Cl)": [2.44, 2.49], "surface F (which had bonds to 3 Ti)": [-0.79, -0.89]}}, "dipole_of_the_free_adsorbate_debye": 0.0, "work_function_clean_and_covered_eV": [4.33, 5.6], "vibrations": {"about": "Harmonic and unscaled. The slab is fixed but for atoms bonded to the adsorbate (unless 6.5 or more times as heavy as their partner), so some modes are partly the slab's. The zero-point change is with all of it fixed. The adsorbed list has only modes with over 12% of their kinetic energy on the adsorbate, so it may lack the Al–F stretching against the surface, in which mostly the slab's lighter atom moves. Modes against the surface are rough, and those under 100 cm⁻¹ aren't listed.", "free_per_cm": [626, 624, 385, 200, 146, 145], "adsorbed_per_cm": [578, 577, 397, 360, 248, 245, 240, 142, 142], "change_of_zero_point_energy_on_adsorption_eV": 0.03}, "structure": {"about": "In Å, from the slab's nearest atom, with z along the outward normal.", "cell_ang": [[10.347, 0.0, 0.0], [-5.174, 8.961, 0.0], [0.0, 0.0, 30.0]], "adsorbate": ["Al 0.00 0.01 1.94", "Cl -2.06 0.00 2.30", "Cl 1.03 -1.78 2.30", "Cl 1.02 1.78 2.35"], "nearest_atoms_of_the_slab": ["F 0.00 0.00 0.00", "F -0.03 2.94 -0.39", "F -2.64 -1.55 -0.39", "F -0.03 -3.06 -0.38", "F 2.56 1.44 -0.39", "F -2.62 1.47 -0.45", "F 2.58 -1.53 -0.45", "Ti 0.80 1.40 -1.58", "Ti -1.67 -0.07 -1.56", "Ti 0.77 -1.48 -1.56"]}}, "as_the_other_functionals_relaxed_it": {"rev-vdW-DF2": {"lattice_longer_by_percent": 0.1, "bond_from_its_Al_to_F_ang": 2.01}, "vdW-DF2": {"lattice_longer_by_percent": 2.5, "bond_from_its_Al_to_F_ang": 2.02}}, "orbital_levels_from_the_vacuum_eV": {"about": "An empty level within 1.2 eV of the vacuum is left out.", "r²SCAN+rVV10": {"free_adsorbate": {"highest_filled": -8.32, "lowest_empty": -1.8}}}, "runs_below": "They are those on the slab with its adsorbate, and any that ran out of memory. The references' had like inputs, and are left out with their warnings. The first steps were stopped after six on purpose, which the DFT code can call a failure.", "run_times": ["relaxations with a learned potential, and not DFT (112 atoms): 20 s on one shared H100.", "search for poses with the learned potential PET-MAD-S 1.6.0 and D3 (112 atoms): 686 s on 16 vCPUs (Intel Xeon).", "r²SCAN+rVV10 first steps from several poses in the DFT code, 3 runs (112 atoms): 523 to 1,284 s each on 8 vCPUs (AMD EPYC, Intel Xeon).", "r²SCAN+rVV10 relaxation, 3 runs (112 atoms): 288 to 473 s each on 8 vCPUs (AMD EPYC).", "r²SCAN+rVV10 forces at displaced structures, for vibrations, in the DFT code (112 atoms): 2,061 s on 8 vCPUs (AMD EPYC).", "run in the DFT code that needed more memory, 2 runs: 770 to 920 s each on 8 vCPUs (AMD EPYC).", "r²SCAN+rVV10 single point (112 atoms): 613 s on 16 vCPUs (AMD EPYC).", "r²SCAN+rVV10 single point, 2 runs (112 atoms): 734 to 830 s each on 8 vCPUs (AMD EPYC).", "rev-vdW-DF2 relaxation, 2 runs (112 atoms): 179 to 580 s each on 8 vCPUs (AMD EPYC).", "rev-vdW-DF2 single point, 2 runs (112 atoms): 132 to 136 s each on 8 vCPUs (AMD EPYC).", "vdW-DF2 relaxation, 2 runs (112 atoms): 331 to 621 s each on 8 vCPUs (AMD EPYC).", "vdW-DF2 single point, 2 runs (112 atoms): 147 to 156 s each on 8 vCPUs (AMD EPYC)."]}